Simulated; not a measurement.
{"title": "Infrared bands before and after a step. SiH₃CH₃(g) → SiH₂CH₃* + H*, at two bonded surface atoms (bare Si and bare Si) on otherwise H-covered Si(110)", "sort": "dissociative adsorption", "process": "epitaxy on Si from the vapour, or its doping, pretreatment or contamination", "equation": "SiH₃CH₃(g) → SiH₂CH₃* + H*", "surface": "H-covered Si(110): unreconstructed. Each dangling bond bears H, except at the reacting site. The site is two bonded surface atoms (Si and Si), which are bare. What it costs to uncover a site isn't counted. In the equation, * marks a group on the surface.", "molecules": ["methylsilane"], "series": [{"series": "dissociative adsorption, as the reaction changes (crystal: Si; face: (110); cover of the other sites: H; at two bonded surface atoms (bare Si and bare Si))", "what_changes": "the reaction", "here": "SiH₃CH₃(g) → SiH₂CH₃* + H*"}, {"series": "dissociative adsorption, as the face changes (reaction: SiH₃CH₃(g) → SiH₂CH₃* + H*; crystal: Si; cover of the other sites: H)", "what_changes": "the face", "here": "(110), at two bonded surface atoms (bare Si and bare Si)"}, {"series": "dissociative adsorption, as the crystal changes (reaction: SiH₃CH₃(g) → SiH₂CH₃* + H*; face: (110); cover of the other sites: H; site: two bonded surface atoms)", "what_changes": "the crystal", "here": "Si, at two bonded surface atoms (bare Si and bare Si)"}, {"series": "dissociative adsorption, as the site changes (reaction: SiH₃CH₃(g) → SiH₂CH₃* + H*; crystal: Si; face: (110); cover of the other sites: H)", "what_changes": "the site", "here": "at two bonded surface atoms (bare Si and bare Si)"}, {"series": "dissociative adsorption, as the site's atoms change (reaction: SiH₃CH₃(g) → SiH₂CH₃* + H*; crystal: Si; face: (110); cover of the other sites: H; site: two bonded surface atoms)", "what_changes": "the site's atoms", "here": "at two bonded surface atoms (bare Si and bare Si)"}], "method": {"structures": "The slab has 5 atomic layers, and was built at the bulk's r²SCAN+rVV10 lattice constants. Its lowest layer is held, as is the underside's ending of H. The top's reconstruction and cover were chosen, and weren't tested against others. A learned potential (or in a few steps a rule) proposed the step's product, and r²SCAN+rVV10 in our DFT code relaxed it and the surface before the step. Lower forms may exist. The periodic cell is 11.53 by 10.87 Å at 90°, with about 10 Å of vacuum along z. For this record each method relaxed all but the 24 held atoms again, in that same cell, by our quasi-Newton optimiser on VASP's forces, to 0.015 eV/Å unless a doubt says otherwise.", "dft": "Plane-wave PAW DFT in VASP 6.6.1, with a cutoff of 520 eV, a 2×2 mesh of k-points shifted from Γ by 0.5 and 0.5 of a step, Gaussian smearing of 0.02 eV, a dipole correction, and no spin unless a note says so. A value is r²SCAN+rVV10's unless it names another method.", "vibrations": "Each method's force constants are from central differences of its forces, at ±0.03 Å, or ±0.015 Å for an H on C, N, O, F or another H. Only the atoms whose positions are listed move: the added and the reacting groups, some other groups whose bond to H the step stretches, shortens or turns, and some of the atoms that hold them. The others are held in place, and atoms that a translation of the slab relates share their constants.", "bands": "A band gathers nearby modes with one assignment, and gives their summed intensity and their mean wavenumber, weighted by the intensities of r²SCAN+rVV10's modes. Another method's modes, and those with every moving H replaced by D, are matched by overlap, and left out where that is poor. Modes under 300 cm⁻¹ aren't given, nor the slab's own, nor most that are dark because like groups move out of phase. A band's coupling is the kinetic energy that the held neighbours would have as free masses, as a share of its own. It's stated from 4%, where the band is less sure, and the band is left out from 8%, or from 30% for a ligand's own motion. Some that are given still lie among the slab's own phonons, and would mix with them.", "assignments": "Our code makes the assignments, by each bond's share of the potential energy and the bends' kinetic energies. Shares are rough for bends, and for bonds in a ring or a bridge, so a name with a share under half is unsure too. “On” lists a group's bonded neighbours, and a dash says nothing of a bond's order. Symmetric and antisymmetric compare a bridge's bonds to like atoms, and otherwise the like bonds of the atom that is named first. A force constant is the Cartesian one between the bond's two atoms, along the bond, and not a valence one.", "intensities": "An intensity is the usual double-harmonic one, per mole of cells, for only the named directions of the field. The normal one is from the slope of the whole cell's dipole, so it includes the slab's screening, and is that for a field in the vacuum. That slope is found from the forces in fields of ±0.1 V/Å. The in-plane one sums both directions, from PBEsol's Born charges by perturbation theory, with no dipole correction. These are rough on so few k-points, and what their sum misses zero by is taken off the slab's own heavy atoms. ", "anharmonicity": "“With anharmonicity” is an estimate for stretches of H, which takes each bond as a Morse oscillator whose exponent is from DFT's forces at ±0.06 Å, with one exponent for all of a carbon's H. It's rough for hydrogen-bonded groups."}, "known_errors": ["Against 31 measured bands of groups on semiconductors, r²SCAN+rVV10's wavenumbers (with anharmonicity for stretches of H, and otherwise harmonic) are a median 0.6% off, or 12 cm⁻¹, with 12 too high. 30 are within 6%, and the worst is 7% off. Of 23 differences of 20 cm⁻¹ or more between like bands, 23 have the right sign, and their median error is 30%. That passed our marks, which were a median of 2.5%, nine in ten within 6%, four signs in five, and differences to 50%.", "Intensities weren't checked on surfaces. In 21 measured bands of 8 small gases, r²SCAN+rVV10's are a median 18% off, and lie between 0.7 and 1.6 times the measured ones, which are themselves unsure by 10 to 20%.", "On 10 structures, letting one more shell of atoms move moved the bands above 1200 cm⁻¹ by a median of under 0.1% (at most 0.9%), and moved or split the lower ones by a median 0.7% (at most 7.4%). The former's intensities of over 10 km/mol changed by a median of under 1% (at most 87%).", "On 10 structures, a cutoff of 800 eV with finer grids (or on a metal a finer k-mesh and semicore shells) moved the bands above 1200 cm⁻¹ by a median 0.4% (at most 0.9%), and moved or split the lower ones by a median 0.2% (at most 2.1%). The former's intensities of over 10 km/mol changed by a median 3% (at most 25%).", "Wavenumbers are unscaled, and are for this one structure at rest, with its periodic images moving in phase. Overtones, Fermi resonances, line widths, temperature, other conformers and sites, and coupling to groups that are held are all left out."], "before_the_step": {"moving_atoms": "SiH", "modes_given": "3 of 6", "bands": [{"assignment": "Si–H stretch of SiH on three Si", "at": "Si3", "modes": 1, "harmonic_per_cm": {"r²SCAN+rVV10": 2158, "rev-vdW-DF2": 2082, "PBEsol": 2091}, "with_anharmonicity_per_cm": 2078, "harmonic_with_D_per_cm": 1552, "bond_Å": {"r²SCAN+rVV10": 1.493, "rev-vdW-DF2": 1.506, "PBEsol": 1.507}, "force_constant_eV_per_Å2": 16.0}, {"assignment": "bend of SiH on three Si", "at": "Si3", "modes": 1, "harmonic_per_cm": {"r²SCAN+rVV10": 648, "rev-vdW-DF2": 626, "PBEsol": 610}, "harmonic_with_D_per_cm": 484, "normal_intensity_km_per_mol": {"r²SCAN+rVV10": 0.3, "rev-vdW-DF2": 0.3, "PBEsol": 0.2}}, {"assignment": "bend of SiH on three Si", "at": "Si3", "modes": 1, "harmonic_per_cm": {"r²SCAN+rVV10": 588, "rev-vdW-DF2": 568, "PBEsol": 550}, "harmonic_with_D_per_cm": 431, "normal_intensity_km_per_mol": {"r²SCAN+rVV10": 0.5, "rev-vdW-DF2": 0.5, "PBEsol": 0.3}}], "agreement": "rev-vdW-DF2's wavenumbers lie a mean 3.4% below r²SCAN+rVV10's, and it agrees on the order of 1 of 1 pair of bands 20 to 200 cm⁻¹ apart. PBEsol's wavenumbers lie a mean 5.1% below r²SCAN+rVV10's, and it agrees on the order of 1 of 1 pair of bands 20 to 200 cm⁻¹ apart.", "positions_Å": "Si3 7.64 1.34 13.56; H74 7.56 0.48 14.78"}, "after_the_step": {"moving_atoms": "Si₄CH₇", "modes_given": "20 of 36", "bands": [{"assignment": "antisymmetric C–H stretch of CH₃ on Si", "at": "C84", "modes": 2, "harmonic_per_cm": {"r²SCAN+rVV10": 3108, "rev-vdW-DF2": 3016, "PBEsol": 3044}, "range_per_cm": [3107, 3111], "with_anharmonicity_per_cm": 2980, "harmonic_with_D_per_cm": 2300, "normal_intensity_km_per_mol": {"r²SCAN+rVV10": 2.4, "rev-vdW-DF2": 2.5, "PBEsol": 0.9}, "in_plane_intensity_km_per_mol": {"PBEsol": 2.3}, "bond_Å": {"r²SCAN+rVV10": 1.093, "rev-vdW-DF2": 1.102, "PBEsol": 1.103}, "force_constant_eV_per_Å2": 30.4}, {"assignment": "symmetric C–H stretch of CH₃ on Si", "at": "C84", "modes": 1, "harmonic_per_cm": {"r²SCAN+rVV10": 3021, "rev-vdW-DF2": 2937, "PBEsol": 2954}, "with_anharmonicity_per_cm": 2893, "harmonic_with_D_per_cm": 2169, "normal_intensity_km_per_mol": {"r²SCAN+rVV10": 1.9, "rev-vdW-DF2": 1.8, "PBEsol": 1.0}, "in_plane_intensity_km_per_mol": {"PBEsol": 1.3}, "bond_Å": {"r²SCAN+rVV10": 1.093, "rev-vdW-DF2": 1.102, "PBEsol": 1.103}, "force_constant_eV_per_Å2": 30.4}, {"assignment": "Si–H stretch of SiH₂ on C and Si", "at": "Si83", "modes": 2, "harmonic_per_cm": {"r²SCAN+rVV10": 2206, "rev-vdW-DF2": 2138, "PBEsol": 2131}, "range_per_cm": [2188, 2217], "with_anharmonicity_per_cm": 2128, "harmonic_with_D_per_cm": 1586, "bond_Å": {"r²SCAN+rVV10": 1.486, "rev-vdW-DF2": 1.497, "PBEsol": 1.502}, "force_constant_eV_per_Å2": 16.4}, {"assignment": "Si–H stretch of SiH on three Si", "at": "Si3 Si5", "modes": 2, "harmonic_per_cm": {"r²SCAN+rVV10": 2138, "rev-vdW-DF2": 2063, "PBEsol": 2075}, "range_per_cm": [2135, 2145], "with_anharmonicity_per_cm": 2058, "harmonic_with_D_per_cm": 1538, "bond_Å": {"r²SCAN+rVV10": 1.496, "rev-vdW-DF2": 1.509, "PBEsol": 1.51}, "force_constant_eV_per_Å2": 15.7}, {"assignment": "antisymmetric deformation of CH₃ on Si", "at": "C84", "modes": 2, "harmonic_per_cm": {"r²SCAN+rVV10": 1442, "rev-vdW-DF2": 1402, "PBEsol": 1376}, "harmonic_with_D_per_cm": 1041, "normal_intensity_km_per_mol": {"r²SCAN+rVV10": 0.9, "rev-vdW-DF2": 0.9, "PBEsol": 1.3}, "in_plane_intensity_km_per_mol": {"PBEsol": 8.3}}, {"assignment": "umbrella of CH₃ on Si", "at": "C84", "modes": 1, "harmonic_per_cm": {"r²SCAN+rVV10": 1262, "rev-vdW-DF2": 1234, "PBEsol": 1205}, "harmonic_with_D_per_cm": 991, "normal_intensity_km_per_mol": {"r²SCAN+rVV10": 3.2, "rev-vdW-DF2": 2.5, "PBEsol": 3.9}, "in_plane_intensity_km_per_mol": {"PBEsol": 3.1}}, {"assignment": "scissor of SiH₂ on C and Si", "at": "Si83", "modes": 1, "harmonic_per_cm": {"r²SCAN+rVV10": 934, "rev-vdW-DF2": 901, "PBEsol": 878}, "harmonic_with_D_per_cm": 686, "normal_intensity_km_per_mol": {"r²SCAN+rVV10": 0.0, "rev-vdW-DF2": 0.1, "PBEsol": 1.2}}, {"assignment": "rock of CH₃ on Si", "at": "C84", "share_percent": 60, "mixed_with": "wag of SiH₂ on C and Si (21%)", "modes": 2, "harmonic_per_cm": {"r²SCAN+rVV10": 872, "rev-vdW-DF2": 847, "PBEsol": 827}, "range_per_cm": [867, 885], "by_field_per_cm": {"normal": 868, "in_plane": 875}, "harmonic_with_D_per_cm": 679, "normal_intensity_km_per_mol": {"r²SCAN+rVV10": 100, "rev-vdW-DF2": 94, "PBEsol": 86}, "in_plane_intensity_km_per_mol": {"PBEsol": 150}}, {"assignment": "Si–C stretch of CH₃ on Si", "at": "C84", "share_percent": 73, "mixed_with": "wag of SiH₂ on C and Si (18%)", "modes": 1, "harmonic_per_cm": {"r²SCAN+rVV10": 705, "rev-vdW-DF2": 683, "PBEsol": 689}, "harmonic_with_D_per_cm": 631, "normal_intensity_km_per_mol": {"r²SCAN+rVV10": 21, "rev-vdW-DF2": 24, "PBEsol": 15}, "in_plane_intensity_km_per_mol": {"PBEsol": 5.6}, "bond_Å": {"r²SCAN+rVV10": 1.874, "rev-vdW-DF2": 1.886, "PBEsol": 1.879}, "force_constant_eV_per_Å2": 14.1}, {"assignment": "rock of CH₃ on Si", "at": "C84", "share_percent": 37, "mixed_with": "wag of SiH₂ on C and Si (36%); Si–C stretch of CH₃ on Si (24%)", "modes": 1, "harmonic_per_cm": {"r²SCAN+rVV10": 675, "rev-vdW-DF2": 655, "PBEsol": 641}, "harmonic_with_D_per_cm": 502, "normal_intensity_km_per_mol": {"r²SCAN+rVV10": 5.1, "rev-vdW-DF2": 4.5, "PBEsol": 11}, "in_plane_intensity_km_per_mol": {"PBEsol": 15}}, {"assignment": "bend of SiH on three Si", "at": "Si3 Si5", "modes": 4, "harmonic_per_cm": {"r²SCAN+rVV10": 639, "rev-vdW-DF2": 619, "PBEsol": 601}, "range_per_cm": [613, 653], "harmonic_with_D_per_cm": 488}, {"assignment": "twist of SiH₂ on C and Si", "at": "Si83", "share_percent": 56, "mixed_with": "rock of CH₃ on Si (20%); bend of SiH on three Si (19%)", "modes": 1, "harmonic_per_cm": {"r²SCAN+rVV10": 609, "rev-vdW-DF2": 592, "PBEsol": 579}, "harmonic_with_D_per_cm": 443, "normal_intensity_km_per_mol": {"r²SCAN+rVV10": 1.0, "rev-vdW-DF2": 1.4, "PBEsol": 0.0}}], "agreement": "rev-vdW-DF2's wavenumbers lie a mean 3.0% below r²SCAN+rVV10's, and it agrees on the order of 12 of 12 pairs of bands 20 to 200 cm⁻¹ apart. PBEsol's wavenumbers lie a mean 4.1% below r²SCAN+rVV10's, and it agrees on the order of 12 of 12 pairs of bands 20 to 200 cm⁻¹ apart.", "positions_Å": "Si2 3.83 1.36 13.67; Si3 7.68 1.38 13.62; Si5 5.75 2.72 13.61; H74 7.67 0.51 14.84; Si83 3.67 0.47 15.85; C84 4.56 1.63 17.03; H85 4.41 1.30 18.06; H86 5.63 1.65 16.83; H87 4.18 2.65 16.94; H88 5.77 3.60 14.81; H89 4.21 -0.91 15.99; H90 2.23 0.41 16.20"}, "difference_spectrum": {"about": "r²SCAN+rVV10's harmonic spectrum of the moving groups alone, after the step less before, for a field along the normal, with Gaussian lines 20 cm⁻¹ wide at half height. These are its largest peaks above 1000 cm⁻¹ that come from the bands given, each as the km/mol of one line of the same height. A band that only shifts makes a loss beside a gain, though one of the two can be too low or too weak to be listed. Gases aren't included. Nor are any groups that were held, whose intensities can change by as much or more, as an adsorbate screens or turns them.", "peaks": [{"per_cm": 3107, "mostly": "antisymmetric C–H stretch of CH₃ on Si"}, {"per_cm": 3021, "gain": 1.9, "mostly": "symmetric C–H stretch of CH₃ on Si"}, {"per_cm": 2188, "mostly": "Si–H stretch of SiH₂ on C and Si"}, {"per_cm": 2162, "mostly": "Si–H stretch of SiH on three Si"}, {"per_cm": 2140, "mostly": "Si–H stretch of SiH on three Si"}, {"per_cm": 1262, "gain": 3.2, "mostly": "umbrella of CH₃ on Si"}], "held_groups": "By PBEsol's forces in fields of ±0.1 V/Å, and with each bond as a local mode, the held bonds' stretches' summed normal intensity goes from 67 to 56 km/mol for 9 Si–H."}, "run_times": ["r²SCAN+rVV10 relaxation in VASP, after a rough warm-up in PBEsol, 2 runs (82 to 90 atoms): 321 to 522 s each on 32 vCPUs (AMD EPYC).", "r²SCAN+rVV10 force constants and dipole derivatives by finite differences in VASP, after a rough warm-up in PBEsol, 4 runs (82 to 90 atoms): 3,719 to 5,940 s each on 32 vCPUs (AMD EPYC).", "r²SCAN+rVV10 forces in two fields along the normal in VASP, after a rough warm-up in PBEsol, 2 runs (82 to 90 atoms): 356 to 579 s each on 32 vCPUs (AMD EPYC).", "rev-vdW-DF2 relaxation in VASP, after a rough warm-up in PBEsol, 2 runs (82 to 90 atoms): 486 to 1,021 s each on 16 vCPUs (AMD EPYC, Intel Xeon).", "rev-vdW-DF2 force constants and dipole derivatives by finite differences in VASP, after a rough warm-up in PBEsol, 3 runs (82 to 90 atoms): 1,545 to 6,705 s each on 16 vCPUs (AMD EPYC).", "rev-vdW-DF2 forces in two fields along the normal in VASP, after a rough warm-up in PBEsol, 2 runs (82 to 90 atoms): 441 to 525 s each on 16 vCPUs (AMD EPYC).", "PBEsol relaxation in VASP, after a rough warm-up in PBEsol, 2 runs (82 to 90 atoms): 295 to 325 s each on 16 vCPUs (AMD EPYC).", "PBEsol force constants and dipole derivatives by finite differences in VASP, after a rough warm-up in PBEsol, 3 runs (82 to 90 atoms): 804 to 4,571 s each on 16 vCPUs (AMD EPYC, Intel Xeon).", "PBEsol Born charges by perturbation theory in VASP, after a rough warm-up in PBEsol, 2 runs (82 to 90 atoms): 1,225 to 1,556 s each on 16 vCPUs (AMD EPYC).", "PBEsol forces in two fields along the normal in VASP, after a rough warm-up in PBEsol, 2 runs (82 to 90 atoms): 242 to 306 s each on 16 vCPUs (AMD EPYC)."]}